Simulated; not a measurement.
{"formula": "Cu2ZnGeSe2S2", "space_group": "Fmm2", "property": "band gap", "method": {"name": "HSE06, without phonons or spin–orbit coupling, but for the values that name the coupling", "program": "dft", "known_error": "In our tests on 80 compounds of Cu or Ag, HSE06 missed the measured gap by 0.35 eV on average, and was usually too narrow."}, "values": {"band_gap_eV": 1.14, "gap_type": "direct", "valence_top_at": "Γ", "conduction_bottom_at": "Γ", "least_direct_gap_eV": 1.14, "band_gap_with_spin_orbit_eV": 1.13}, "measured": ["Measured on Cu2ZnGeS2Se2 (alloy, I-4): band gap 1.69 eV (film, external quantum efficiency edge)."], "structure": {"cell": {"a": 7.619, "b": 7.723, "c": 10.919}, "sites": [["Cu", "8b", 0.25, 0.25, 0], ["Zn", "4a", 0, 0, 0.2289], ["Ge", "4a", 0, 0, 0.7338], ["Se", "8c", 0, 0.2466, 0.8647], ["S", "8d", 0.2404, 0, 0.6087]], "relaxed_in": "r²SCAN", "starting_structure": "a calculated one from the Materials Project"}, "ground_state": {"method": "r²SCAN", "program": "dft", "energy_above_hull_meV_per_atom": 16, "band_gap_eV": 0.4, "magnetic_order": "none"}, "notes_on_the_results": {"notes": ["The gap with spin–orbit coupling is HSE06's, less the 0.01 eV that the coupling takes from the gap in r²SCAN on this structure.", "The remaining notes are on the crystal's structure and ground state.", "Another structure of this formula, one from the Materials Project in space group Pmn2_1, lies 9 meV per atom below the crystal."]}, "run_times": {"this_property": ["HSE06 single point with band energies (8 atoms, 5×5×5 k-mesh, bands at 3 k-points): 50 s on 16 vCPUs (AMD EPYC).", "r²SCAN+SOC single point with band energies (8 atoms, 96 k-points, with a search for the band edges over many further k-points): 37 s on 16 vCPUs (AMD EPYC).", "Together these used 23 vCPU-minutes.", "Of these, the runs added for a study of the band edges with spin–orbit coupling (methods run: r²SCAN+SOC) used 9.9 vCPU-minutes.", "A calculation may also rest on runs that weren't added for it."]}}